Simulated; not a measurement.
{"material": "amorphous SiO₂/largely crystalline HfO₂ with an oxide layer of 75% Be and 25% Y", "family": "dipole layers between amorphous silica and largely crystalline hafnia", "design": {"dopant": "Be", "codopant": "Y", "share": 25}, "added_cations_1e14_per_cm2": {"Be": 5.44, "Y": 1.81}, "method": "Learned potentials made this structure. NEP89 quenched the two films, and PET-MAD relaxed them, and then, with every mass set to 25 u, melted the middle of the stack at 5000 K, held it at 3200 K for 4.5 ps, cooled it to 1400 K in 9 ps and then to 100 K, and relaxed it. r²SCAN at 500 eV (PAW, Γ point, dipole correction) then relaxed it for up to 12 steps, towards 0.12 eV/Å. Atoms tagged 0 stayed where the potentials put them, and those tagged 2 moved as one body. The undoped stacks' and crystalline oxides' values were calculated beforehand in the DFT code, with the same PAW files. A threshold shift is the vacuum step of a blank, which is the same stack with a layer of HfO₂, less this stack's.", "check_against_measurements": "This method missed its check: for six elements, differences between mean shifts were 0.32 V off, where 0.25 was allowed and predicting no change gives 0.44. That supports a large change's direction, and not its size. The other quantities are unchecked. No measured shift was compared for Be. Measured with Y alone, in other stacks: −0.14 V for 0.1 nm of its oxide, and −0.22 V for 0.7 nm (Zheng et al., IEEE Transactions on Electron Devices, 2022).", "limits": "There is no silicon channel, gate metal or fixed charge, and the layer was put at the interface by hand. The potentials have no explicit long-range electrostatics. PET-MAD's energies favour large dipoles more than r²SCAN's do, so it probably exaggerates differences between layers. The slab's free faces can set its gap. The melt's height is fixed by an assumed volume for each oxide, which the added thickness mostly repeats.", "note": "This is one small glass. Its step scatters from glass to glass by 0.6 to 1.2 V, depending on the layer, so only the mean of many is a prediction. A state's shares are as the DFT code divides it among the atoms, and another division would give other shares.", "zero_of_the_shifts": "The blank only adds HfO₂ to HfO₂, which should shift nothing, yet its vacuum step lies 0.26 ± 0.05 V from that of the stack with no layer, for an unknown cause. So the zero of these shifts is unsure by about that much, and those from the blank were mostly more negative than the measured ones. This layer's mean shift is negative from the blank and positive from the stack with no layer, so the calculation doesn't show which way it moves a threshold.", "threshold_shift_of_all_cells_V": {"mean": -0.084, "standard_error": 0.073, "cells": 128, "mean_from_the_stack_with_no_layer": 0.18}, "r2SCAN": {"vacuum_step_hafnia_less_silica_eV": -2.627, "slab_gap_eV": 2.36, "highest_filled_state_shares": {"O": 0.93, "Si": 0.07, "Hf": 0.0, "Be": 0.0, "Y": 0.0}, "lowest_empty_state_shares": {"O": 0.39, "Si": 0.0, "Hf": 0.61, "Be": 0.0, "Y": 0.0}, "threshold_shift_V": 1.572, "largest_force_left_eV_per_angstrom": 0.087, "dopants": {"Be": {"effective_coordination_number": 3.11, "oxygen_bond_angstrom": 1.575, "share_of_its_oxygens_on_Si": 0.36, "share_of_its_oxygens_on_Hf": 0.57}, "Y": {"effective_coordination_number": 4.56, "oxygen_bond_angstrom": 2.234, "share_of_its_oxygens_on_Si": 0.33, "share_of_its_oxygens_on_Hf": 0.44}}, "Si_O_Si_bridges": 42, "oxygens_on_one_Si": 12, "O_O_bonds": 0}, "structure_from_the_learned_potentials": {"cell_angstrom": [10.5, 10.5, 28.0], "elements": "O Si O O O Si Si Si Si O O Si O O Si O O Si O O O Si O O O O O Si Si Si O O O O O Si O Si O Si O O O Si Si O O O Si Si O O Si O Si O O O O O O Si O O Si O O O O O O Si Hf O O Hf O Hf O Hf O O Hf O Hf O O O O O Hf Hf Hf O O Hf O O O Hf O Hf O Hf O O O O Hf Hf Hf Hf O Hf O O O Hf O O O O O Hf O Hf O O O O Hf O O O O Hf O O O O O Hf O O Be O O O O O O O Y Be Be Be Be Y O O Be", "tags": "00010110100001111010110111100011010001011100000110011110100001100101011122221121112222111111222122112222111122111222211221212211111221112122221111111111111111111", "positions_angstrom": [[9.705, 2.914, 5.331], [5.353, 4.503, 6.742], [2.316, 9.972, 5.856], [6.064, 3.961, 10.715], [0.91, 6.389, 7.672], [9.082, 7.107, 11.614], [9.745, 0.481, 17.04], [0.956, 6.766, 6.072], [1.39, 8.373, 11.244], [6.154, 0.969, 7.937], [7.594, 1.298, 5.769], [10.492, 2.656, 8.481], [0.578, 3.699, 7.386], [6.361, 9.096, 9.089], [4.937, 2.789, 10.779], [1.651, 7.284, 10.089], [1.457, 9.796, 10.47], [9.18, 1.547, 6.108], [4.545, 10.337, 10.367], [6.654, 5.392, 6.362], [1.01, 4.034, 11.848], [5.052, 0.159, 11.83], [1.204, 1.643, 8.859], [3.889, 0.503, 12.966], [7.996, 7.318, 12.855], [5.697, 1.69, 11.766], [9.722, 3.442, 14.631], [7.882, 5.614, 7.368], [3.874, 9.891, 6.392], [2.011, 6.292, 8.857], [9.282, 5.454, 11.521], [6.261, 6.446, 9.886], [5.508, 2.968, 6.225], [2.974, 5.788, 12.228], [10.183, 0.298, 5.758], [0.75, 9.684, 6.321], [4.953, 0.424, 5.69], [7.131, 7.773, 9.303], [9.308, 1.839, 7.706], [2.478, 4.57, 11.311], [9.818, 0.59, 10.213], [3.59, 3.341, 11.54], [0.666, 5.363, 5.249], [6.073, 1.426, 6.372], [3.725, 6.947, 6.555], [9.153, 5.271, 6.523], [5.13, 4.514, 8.363], [2.296, 4.903, 9.706], [9.991, 4.003, 11.247], [10.303, 4.247, 6.064], [4.221, 5.457, 6.097], [10.028, 3.588, 9.707], [0.685, 0.137, 9.328], [8.61, 0.214, 12.629], [6.303, 4.909, 9.417], [3.804, 10.355, 7.956], [9.088, 2.765, 11.924], [2.442, 7.147, 5.619], [4.506, 8.368, 6.317], [0.769, 9.697, 7.954], [0.193, 8.203, 5.855], [6.635, 8.248, 13.178], [7.347, 9.001, 14.456], [7.91, 7.113, 8.018], [4.909, 0.551, 8.906], [2.422, 8.55, 12.523], [7.689, 4.542, 8.589], [4.522, 2.094, 9.41], [3.37, 6.848, 8.151], [5.506, 7.149, 13.492], [8.403, 7.823, 10.374], [9.666, 1.062, 11.788], [0.902, 6.372, 22.312], [0.893, 2.37, 20.744], [0.901, 4.895, 20.928], [4.4, 1.118, 22.325], [9.542, 8.491, 19.086], [2.719, 5.004, 16.926], [2.651, 5.222, 22.744], [3.202, 10.048, 16.273], [8.236, 0.558, 17.651], [1.516, 8.758, 16.734], [6.149, 3.782, 21.218], [6.152, 10.47, 22.751], [0.898, 1.115, 22.324], [7.898, 10.149, 20.93], [2.826, 1.229, 17.697], [2.943, 6.379, 18.237], [2.632, 3.514, 19.047], [3.616, 8.849, 14.646], [8.412, 7.205, 15.345], [6.346, 9.93, 17.324], [7.9, 6.371, 22.315], [4.396, 7.619, 20.737], [0.9, 10.15, 20.923], [9.351, 4.263, 16.442], [2.648, 2.412, 22.699], [7.895, 2.372, 20.739], [0.937, 4.122, 17.062], [0.945, 8.83, 18.614], [6.152, 7.661, 22.692], [7.899, 1.12, 22.323], [4.401, 10.146, 20.936], [2.65, 3.78, 21.223], [0.297, 0.269, 18.334], [4.188, 3.589, 16.787], [5.114, 0.481, 15.977], [7.426, 1.208, 14.71], [6.149, 9.033, 21.22], [9.649, 9.036, 21.209], [4.503, 7.507, 18.686], [3.525, 7.061, 13.693], [6.073, 6.337, 18.541], [4.4, 6.366, 22.32], [2.643, 7.664, 22.69], [9.642, 2.416, 22.701], [7.895, 7.621, 20.73], [0.982, 2.414, 18.436], [8.926, 6.132, 17.281], [9.651, 5.226, 22.742], [4.399, 4.895, 20.929], [10.385, 1.931, 16.638], [9.65, 7.667, 22.68], [4.354, 2.417, 18.534], [4.396, 2.368, 20.739], [2.648, 9.032, 21.215], [4.625, 8.792, 17.15], [2.011, 0.142, 14.784], [2.967, 2.795, 14.432], [5.911, 1.086, 18.465], [7.833, 7.26, 18.608], [9.651, 10.472, 22.74], [6.15, 5.22, 22.743], [2.812, 8.986, 19.172], [6.281, 8.884, 19.103], [7.626, 2.371, 18.604], [2.645, 10.47, 22.743], [7.756, 3.24, 16.848], [7.899, 4.899, 20.927], [0.902, 7.621, 20.726], [6.147, 2.412, 22.694], [9.648, 3.784, 21.224], [9.61, 3.201, 18.939], [10.258, 7.51, 15.081], [5.958, 1.351, 15.04], [7.575, 8.317, 16.912], [10.474, 7.88, 11.924], [9.842, 9.956, 15.833], [8.045, 5.279, 14.987], [3.03, 5.927, 15.245], [5.343, 2.624, 14.369], [6.059, 3.528, 19.115], [0.936, 2.039, 14.408], [0.338, 8.782, 15.662], [7.966, 10.466, 13.979], [3.99, 2.036, 13.526], [2.845, 9.842, 13.617], [7.731, 3.266, 13.859], [0.568, 1.182, 12.533], [6.026, 9.462, 12.308], [4.187, 3.124, 15.3]]}, "structure_after_r2SCAN": {"cell_angstrom": [10.5, 10.5, 28.0], "elements": "O Si O O O Si Si Si Si O O Si O O Si O O Si O O O Si O O O O O Si Si Si O O O O O Si O Si O Si O O O Si Si O O O Si Si O O Si O Si O O O O O O Si O O Si O O O O O O Si Hf O O Hf O Hf O Hf O O Hf O Hf O O O O O Hf Hf Hf O O Hf O O O Hf O Hf O Hf O O O O Hf Hf Hf Hf O Hf O O O Hf O O O O O Hf O Hf O O O O Hf O O O O Hf O O O O O Hf O O Be O O O O O O O Y Be Be Be Be Y O O Be", "tags": "00010110100001111010110111100011010001011100000110011110100001100101011122221121112222111111222122112222111122111222211221212211111221112122221111111111111111111", "positions_angstrom": [[9.705, 2.914, 5.331], [5.353, 4.503, 6.742], [2.316, 9.972, 5.856], [6.056, 3.962, 10.72], [0.91, 6.389, 7.672], [9.09, 7.081, 11.585], [9.692, 0.36, 16.898], [0.956, 6.766, 6.072], [1.367, 8.366, 11.213], [6.154, 0.969, 7.937], [7.594, 1.298, 5.769], [10.492, 2.656, 8.481], [0.578, 3.699, 7.386], [6.361, 9.097, 9.113], [4.946, 2.777, 10.762], [1.621, 7.262, 10.085], [1.435, 9.793, 10.459], [9.18, 1.547, 6.108], [4.523, 10.328, 10.349], [6.654, 5.392, 6.362], [1.01, 4.003, 11.835], [5.062, 0.142, 11.794], [1.204, 1.643, 8.859], [3.885, 0.468, 12.912], [8.002, 7.287, 12.833], [5.723, 1.669, 11.732], [9.655, 3.285, 14.504], [7.882, 5.614, 7.368], [3.874, 9.891, 6.392], [2.011, 6.292, 8.857], [9.291, 5.433, 11.516], [6.269, 6.443, 9.892], [5.508, 2.968, 6.225], [2.986, 5.744, 12.168], [10.183, 0.298, 5.758], [0.75, 9.684, 6.321], [4.953, 0.424, 5.69], [7.131, 7.774, 9.296], [9.308, 1.839, 7.706], [2.473, 4.522, 11.273], [9.781, 0.564, 10.149], [3.587, 3.296, 11.533], [0.666, 5.363, 5.249], [6.073, 1.426, 6.372], [3.725, 6.947, 6.555], [9.153, 5.271, 6.523], [5.13, 4.514, 8.363], [2.292, 4.883, 9.683], [9.993, 3.986, 11.228], [10.303, 4.247, 6.064], [4.221, 5.457, 6.097], [10.032, 3.605, 9.687], [0.677, 0.135, 9.306], [8.625, 0.197, 12.594], [6.304, 4.91, 9.412], [3.804, 10.355, 7.956], [9.067, 2.729, 11.843], [2.442, 7.147, 5.619], [4.506, 8.368, 6.317], [0.769, 9.697, 7.954], [0.193, 8.203, 5.855], [6.626, 8.215, 13.122], [7.325, 8.961, 14.408], [7.91, 7.113, 8.018], [4.909, 0.551, 8.906], [2.428, 8.507, 12.464], [7.689, 4.542, 8.589], [4.516, 2.093, 9.4], [3.37, 6.848, 8.151], [5.52, 7.09, 13.422], [8.407, 7.812, 10.366], [9.65, 1.041, 11.714], [0.856, 6.133, 22.184], [0.848, 2.13, 20.616], [0.856, 4.656, 20.8], [4.354, 0.879, 22.196], [9.508, 8.322, 18.963], [2.683, 4.854, 16.765], [2.606, 4.982, 22.616], [3.173, 9.945, 16.148], [8.186, 0.416, 17.506], [1.473, 8.663, 16.609], [6.103, 3.542, 21.09], [6.106, 10.23, 22.622], [0.852, 0.875, 22.196], [7.852, 9.909, 20.802], [2.764, 1.081, 17.573], [2.938, 6.184, 18.101], [2.587, 3.326, 18.939], [3.656, 8.796, 14.539], [8.399, 7.098, 15.209], [6.303, 9.781, 17.19], [7.854, 6.131, 22.186], [4.35, 7.379, 20.608], [0.854, 9.911, 20.794], [9.3, 4.138, 16.293], [2.603, 2.172, 22.57], [7.849, 2.132, 20.61], [0.892, 3.989, 16.92], [0.894, 8.716, 18.48], [6.106, 7.422, 22.564], [7.853, 0.88, 22.194], [4.355, 9.907, 20.807], [2.604, 3.54, 21.094], [0.227, 0.142, 18.205], [4.167, 3.466, 16.696], [5.072, 0.404, 15.886], [7.382, 1.134, 14.638], [6.104, 8.794, 21.092], [9.603, 8.796, 21.08], [4.467, 7.347, 18.541], [3.537, 7.009, 13.604], [6.035, 6.188, 18.35], [4.354, 6.126, 22.191], [2.598, 7.424, 22.561], [9.596, 2.176, 22.572], [7.85, 7.382, 20.601], [0.93, 2.268, 18.311], [8.91, 5.996, 17.158], [9.605, 4.987, 22.614], [4.353, 4.655, 20.801], [10.323, 1.815, 16.52], [9.604, 7.427, 22.551], [4.315, 2.249, 18.404], [4.35, 2.128, 20.611], [2.602, 8.793, 21.086], [4.578, 8.664, 17.028], [1.961, 0.023, 14.668], [2.929, 2.729, 14.38], [5.87, 0.913, 18.361], [7.795, 7.096, 18.458], [9.605, 10.232, 22.612], [6.104, 4.98, 22.614], [2.758, 8.774, 19.05], [6.24, 8.711, 18.974], [7.583, 2.211, 18.474], [2.599, 10.23, 22.615], [7.716, 3.124, 16.75], [7.853, 4.659, 20.799], [0.856, 7.381, 20.597], [6.101, 2.173, 22.565], [9.602, 3.544, 21.095], [9.567, 3.032, 18.858], [10.245, 7.399, 14.974], [5.92, 1.283, 14.959], [7.549, 8.177, 16.788], [10.467, 7.871, 11.916], [9.806, 9.86, 15.674], [8.042, 5.164, 14.852], [3.05, 5.852, 15.142], [5.311, 2.556, 14.279], [6.011, 3.345, 18.996], [0.909, 1.944, 14.318], [0.321, 8.696, 15.513], [7.962, 10.408, 13.928], [3.951, 2.0, 13.442], [2.849, 9.772, 13.519], [7.672, 3.155, 13.703], [0.57, 1.177, 12.415], [6.032, 9.439, 12.265], [4.172, 3.036, 15.214]]}, "run_times": ["melt and quench of 2 cells with the learned potential PET-MAD, 64 runs (161 atoms): 2,073 to 7,025 s each on 4 vCPUs (AMD EPYC, Intel Xeon).", "r²SCAN relaxation, 128 runs (161 atoms): 112 to 794 s each on 16 vCPUs (AMD EPYC, Intel Xeon).", "HSE06 single point, 4 runs (161 atoms): 350 to 705 s each on 16 vCPUs (AMD EPYC, Intel Xeon)."]}